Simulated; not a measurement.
{"formula": "Ni2P", "space_group": "P-62m", "property": "relaxed structure and ground state", "method": {"name": "r²SCAN+D3", "program": "dft", "in_general": "The crystal is relaxed with density functional theory in a plane-wave PAW code, using r²SCAN+D3, with spin. That is r²SCAN, a meta-GGA functional, with the D3(BJ) correction for dispersion forces. DFT starts from a learned potential's guess (PET-MAD or PET-OMat) where that lies near the starting structure, and from the starting structure too where the guess goes far. A few collinear magnetic orders are tried wherever a moment survives, and the relaxation keeps the starting symmetry unless such an order lowers it. All this is at 0 K, for perfectly ordered crystals, without zero-point energy, spin–orbit coupling or a Hubbard U. D3 adds an attraction between pairs of atoms, whose strength goes by their elements and their numbers of neighbours. It is used with Becke–Johnson damping and without its three-body term. D4 has one, but its pair terms differ too, since they depend on charges and have other fitted numbers. In the binding between layers, chains or molecules, that difference outweighed the triples in about half of 38 crystals that we compared. For some elements the pairs' strength can change abruptly with the number of neighbours, which put steps of up to 75 meV per atom in the energies of their measured crystals as we scaled the cells. Such steps turned up with Cr, Mn, Fe, Co, Ni, Ge, Mo, Tc, Ru, Pd, In, Sn, W, Re, Tl and Pb, though seldom with some of them."}, "notes": ["The dispersion term of r²SCAN+D3 can change abruptly with an atom's number of neighbours. As we scaled measured crystals' cells, this put steps of up to 15 meV per atom in the energies of some with Ni. We didn't check this crystal or its elements' references for such a step. One could make its cell and energy wrong."], "values": {"volume_Å3_per_atom": 10.7, "density_g_per_cm3": 7.67, "formation_energy_eV_per_atom": -0.533, "band_gap_eV": 0.0, "magnetic_order": "none"}, "structure": {"cell": {"a": 5.782, "c": 3.327}, "sites": [["Ni", "3f", 0.4019, 0, 0], ["Ni", "3g", 0.7414, 0, 0.5], ["P", "1a", 0, 0, 0], ["P", "2d", "1/3", "2/3", 0.5]], "relaxed_in": "r²SCAN+D3", "starting_structure": "a measured one from the Crystallography Open Database", "before_relaxation": {"space_group": "P-62m", "cell": {"a": 5.859, "c": 3.382}, "sites": [["Ni", "3f", 0.4043, 0, 0], ["Ni", "3g", 0.7425, 0, 0.5], ["P", "1a", 0, 0, 0], ["P", "2d", "1/3", "2/3", 0.5]]}}, "measured": ["Measured at an unlisted temperature: a = 5.859 Å and c = 3.382 Å (Arkiv foer Kemi 23, 335, 1965; COD 1537576). The relaxed volume is 4.2% smaller. In the measured cell, the relaxed fractional coordinates put every atom within 0.02 Å of its measured place."], "notes_on_the_results": {"notes": ["Relaxed Ni₂P: space group P-62m, 9 atoms in the primitive cell, 10.70 Å³ per atom, 7.67 g/cm³", "Neighbours: Ni1 has 5 P (1 at 2.32 and 4 at 2.42 Å) and 6 Ni (2 at 2.57 and 4 at 2.63 Å). Ni2 has 4 P (2 at 2.18 and 2 at 2.24 Å) and 8 Ni (2 at 2.57, 2 at 2.59 and 4 at 2.63 Å) [NiP₄ tetrahedron, angles 96 to 115°]. P1 has 9 Ni (6 at 2.24 and 3 at 2.32 Å) [PNi₉ tricapped trigonal prism]. P2 has 9 Ni (3 at 2.18 and 6 at 2.42 Å) [PNi₉ tricapped trigonal prism].", "Formation energy: −0.533 eV per atom, from ferromagnetic fcc Ni (space group Fm-3m) and black P (space group Cmce; measured enthalpies usually start from red P or else from white P, which lies higher).", "Magnetism: no moments. No lower state came from starting with parallel or opposed spins.", "Band gap (r²SCAN+D3): none, so it is a metal. The density of states at the Fermi level, averaged over about 0.1 eV, is 0.62 per eV per atom."]}, "run_times": {"this_calculation": ["r²SCAN+D3 single point, 10 runs (9 atoms): from 6 s (396 k-points, light settings) to 17 s (396 k-points, spin-polarised, light settings) on 4 vCPUs (AMD EPYC), summing to 1.9 min.", "r²SCAN+D3 single point, 2 runs (18 atoms, spin-polarised, light settings): 10 s (6×6×6 k-mesh) and 13 s (198 k-points) on 16 vCPUs (AMD EPYC).", "r²SCAN+D3 relaxation (9 atoms, 539 k-points, 6 steps): 14 s on 4 vCPUs (AMD EPYC).", "r²SCAN+D3 single point with band energies (9 atoms, 588 k-points, bands at 209 k-points): 17 s on 4 vCPUs (AMD EPYC).", "s-dftd3, D3 dispersion energies at several volumes (9 atoms): 1 s on 4 vCPUs (AMD EPYC).", "Together these used 16 vCPU-minutes."]}}